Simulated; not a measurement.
{"formula": "Ag2PtBr8", "space_group": "C2/m", "property": "one free layer's structure and bands, and the energy to peel it off the crystal", "method": {"name": "r²SCAN+rVV10, with HSE06 for the gap that is marked so", "program": "dft", "known_error": "In our tests its exfoliation energies lay within the wide scatter of measurements for three crystals and 35% under the one measurement for a fourth, the gaps of 11 monolayers were on average a fifth narrower than tunnelling spectra give on a substrate (which itself narrows them), and the ionisation energies of three dichalcogenides were within 0.15 eV of the usual values on a substrate, so that with the narrow gaps their affinities came out 0.4 to 0.6 eV too large, while wide-gap BN's ionisation energy was 1.5 eV too small. Those tests were all without HSE06."}, "notes": ["Here k is in the reciprocal vectors of the layer's cell.", "The layer's other figures leave out spin–orbit coupling.", "The shortest contact between the crystal's layers is Br–Br.", "The layer was relaxed with about 14 Å of vacuum between its images, keeping its symmetry, and wasn't tested for distortions or unstable vibrations. Its cell is converged to about 0.3% by its stress, with any steps made between relaxations in fixed cells.", "The space group and the ground state are the bulk crystal's, as are the sizes of the errors in the later notes, though their warnings about the method hold for the layer too.", "The remaining notes are on the crystal's structure and ground state.", "r²SCAN+rVV10 puts Cu's and Ag's filled d levels too high, so such a compound's gap is typically 1 to 2 eV too narrow, and can close."], "caution": "Some of these results are doubtful; see the notes after them.", "structure": {"free_layer": {"layer_group_in_its_standard_setting": "p112/m", "cell": {"a": 6.902, "b": 10.243, "gamma": 104.2}, "columns": ["element", "x", "y", "height_Å"], "atoms": [["Ag", 0.4277, 0.8523, 0.0], ["Ag", 0.5723, 0.1477, 0.0], ["Pt", 0.0, 0.0, 0.0], ["Br", 0.2588, 0.0636, -1.764], ["Br", 0.7412, 0.9364, -1.764], ["Br", 0.0399, 0.7644, 0.0], ["Br", 0.4085, 0.5864, 0.0], ["Br", 0.5915, 0.4136, 0.0], ["Br", 0.9601, 0.2356, 0.0], ["Br", 0.2588, 0.0636, 1.764], ["Br", 0.7412, 0.9364, 1.764]], "relaxed_in": "r²SCAN+rVV10"}, "bulk_crystal": {"cell": {"a": 10.833, "b": 9.97, "c": 6.884, "beta": 113.22}, "sites": [["Ag", "4i", 0.1465, 0, 0.5707], ["Pt", "2a", 0, 0, 0], ["Br", "4i", 0.2353, 0, 0.2726], ["Br", "4i", 0.4042, 0, 0.8317], ["Br", "8j", 0.0656, 0.1763, 0.8041]], "relaxed_in": "r²SCAN+rVV10", "starting_structure": "a calculated one from the Alexandria database"}}, "values": {"exfoliation_energy_meV_per_Å2": 10.5, "exfoliation_energy_meV_per_atom": 65, "exfoliation_energy_from_a_better_stacking_meV_per_Å2": 10.7, "layer_band_gap_eV": 1.18, "layer_gap_is_direct": null, "layer_least_direct_gap_eV": 1.21, "layer_least_direct_gap_at": "k = (0, 0.5)", "layer_band_gap_hse06_eV": 1.94, "layer_band_gap_with_spin_orbit_eV": 1.16, "layer_ionisation_energy_eV": 6.77, "layer_electron_affinity_eV": 5.59, "layer_magnetic_order": "none", "layer_thickness_between_outermost_nuclei_Å": 3.53, "layer_strain_when_freed_percent": {"least": -0.6, "greatest": 0.6}, "layer_spacing_in_the_crystal_Å": 4.99, "shortest_contact_between_layers_Å": 3.71}, "ground_state": {"method": "r²SCAN+rVV10", "program": "dft", "energy_above_hull_meV_per_atom": 77, "magnetic_order": "none"}, "notes_on_the_results": {"notes": ["By an estimate from runs of rigid layers, the crystal would gain 0.2 meV/Å² by sliding its layers to another stacking.", "The layer's gap comes out indirect, with its valence top at a point near k = (0.28, −0.6) and its conduction bottom at k = (0, 0.5), but by under 0.1 eV, too little for the method to settle.", "In HSE06, by the DFT code, at the same positions and without spin–orbit coupling, the layer's gap is 1.94 eV, direct or nearly so. The crystal's gap in HSE06 is 1.88 eV.", "In the DFT code's r²SCAN+rVV10, the layer's gap is 1.16 eV with spin–orbit coupling and 1.18 eV without."]}, "run_times": {"this_property": ["r²SCAN+rVV10 single point, 7 runs (11 atoms): from 9 s to 30 s (both of those: 72 k-points) on 4 vCPUs, summing to 2.8 min.", "r²SCAN+rVV10 single point, 2 runs (11 atoms, 72 k-points): 5 to 7 s each on 16 vCPUs.", "r²SCAN+rVV10 relaxation in a fixed cell, 5 runs (11 atoms, 12 k-points, cell with vacuum): from 9 s to 11 s (both of those: 6 steps) on 16 vCPUs (AMD EPYC), summing to 49 s.", "r²SCAN+rVV10 single point with band energies, 6 runs (11 atoms, cell with vacuum): from 12 s (10 k-points, bands at 35 k-points) to 25 s (10 k-points, bands at 57 k-points) on 16 vCPUs (AMD EPYC), summing to 1.7 min.", "HSE06 single point with band energies (11 atoms, 6 k-points, bands at 5 k-points, cell with vacuum): 61 s on 32 vCPUs (Intel Xeon).", "HSE06 single point with band energies (11 atoms, 48 k-points, bands at 7 k-points): 17 s on 16 vCPUs (AMD EPYC).", "r²SCAN+rVV10+SOC single point with band energies (11 atoms, 6 k-points, bands at 15 k-points, cell with vacuum): 60 s on 16 vCPUs (Intel Xeon).", "Together these used 1.8 vCPU-hours."]}}